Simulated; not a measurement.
{"formula": "Cu2MgSnTe4", "space_group": "I-42m", "property": "doping limits", "method": {"name": "r²SCAN+rVV10 supercells of the charged native defects, at one k-point, corrected for their size, and set against HSE06's band edges", "program": "VASP 6.6.1, with our DFT code for the band edges and the permittivity, and pydefect 0.10.1 for the correction", "known_error": "Where two crystals' limits differed by 0.75 eV or more, the one with the lower value had reached the higher measured carrier density in 26 of 26 p-type pairs, mostly against three oxides, and 36 of 47 n-type ones, and in wide gaps the limits can be too hopeful by 0.7 eV or more."}, "notes": ["The limits are from vacancies of Cu, Mg, Sn and Te; interstitial Cu, Mg, Sn and Te; the antisites Te on Cu, Te on Mg, Te on Sn, Cu on Te, Mg on Te, Mg on Cu, Sn on Cu, Sn on Mg, Cu on Mg, Cu on Sn, Mg on Sn and Sn on Te. Net charges are in brackets, with any spin. With its electrons paired, each is taken at its usual charges, or, if it has none, at growing charges of both signs, up to one that is too great for it, and beyond 4 only as far as its ions' full charges lead. Unpaired electrons are tried where one of those states has a level for them. A listed state needn't be the defect's stable one anywhere in the gap, and at a high charge may include carriers that the host traps beside it. The supercell has 48 atoms, and its images lie 11.6 Å apart. There, at one mean-value k-point, away from Γ, VASP relaxed 72 defect structures with PBEsol, and then, with r²SCAN+rVV10, each defect's best at each charge that it held. A relaxation stops, often at its first step in the second functional, once it is predicted to gain under 4 meV more in the first or 8 meV in the second, and that gain is counted. One that runs out of steps may have up to 50 meV left. The size correction (after Kumagai and Oba) uses a static permittivity of 11.1 to 12.1 by axis, from our DFT code's perturbation theory with r²SCAN. That functional gives this crystal a direct gap of only 0.41 eV, so the permittivity is a rough one, from a coarse k-mesh that avoids the points of high symmetry.", "A limit is the Fermi level at which the first of these native defects costs nothing, and says nothing of whether a dopant dissolves or is shallow.", "The remaining notes are on the crystal's structure and ground state.", "The ground state's two gaps alone don't show whether spin–orbit coupling has inverted the bands.", "r²SCAN+rVV10 puts Cu's and Ag's filled d levels too high, so such a compound's gap is typically 0.6 to 1.1 eV too narrow, and can close.", "With spin–orbit coupling a gap in r²SCAN+rVV10 is usually too narrow, unless the bands are inverted, so it needn't be nearer the real one than the gap without."], "caution": "Some of these results are doubtful; see the notes after them.", "structure": {"cell": {"a": 6.197, "c": 12.299}, "sites": [["Cu", "4d", 0, 0.5, 0.25], ["Mg", "2a", 0, 0, 0], ["Sn", "2b", 0, 0, 0.5], ["Te", "8i", 0.2497, 0.2497, 0.1405]], "relaxed_in": "r²SCAN+rVV10", "starting_structure": "a calculated one from the Open Quantum Materials Database"}, "values": {"host_band_gap_eV": 0.93, "p_type_limit_above_valence_band_eV": -0.01, "n_type_limit_below_conduction_band_eV": 0.48, "growth_for_these_limits": "the best for each doping"}, "ground_state": {"method": "r²SCAN+rVV10", "program": "our DFT code", "energy_above_hull_meV_per_atom": 28, "magnetic_order": "none"}, "notes_on_the_results": {"notes": ["Aligned by the mean electrostatic potential, HSE06's valence-band top lies 0.43 eV below r²SCAN+rVV10's, and its conduction-band bottom 0.10 eV above r²SCAN+rVV10's, whose gap is 0.40 eV with the supercell's settings. These values leave out spin–orbit coupling, which narrows the ground state's gap by 0.16 eV. The chemical potentials are bounded by the crystal's competing phases, calculated in our DFT code with r²SCAN+rVV10 at 0 K. Any lower form of its own formula is ignored. These energies put the crystal 28 meV per atom above its competing phases of other formulas, which is within the functional's error, so it is taken as level with them, which narrows the chemical potentials' range or fixes them.", "p-type limit: −0.01 eV, counted from the valence-band top into the gap, and so inside the band. Only with the Fermi level there would Mg on Cu (+) cost nothing. By HSE06's edges that is too near the edge to tell whether p-type doping is hindered. This is with chemical potentials, counted from the elements at 0 K, of −0.13 eV for Cu, −1.97 eV for Mg, −0.48 eV for Sn and −0.09 eV for Te, in equilibrium with solid MgTe from the Materials Project, solid SnTe from the Materials Project, solid Cu₅Sn₂Te₇ from the Materials Project and solid MgTe₂ from the Materials Project.", "In that growth, with the Fermi level at the valence-band top, the formation energies, in the order in which the donors would pin it, are 0.01 eV for Mg on Cu (+), 0.11 eV for Sn on Mg (2+), 1.09 eV for Sn on Cu (3+), 0.40 eV for Sn on Mg (+, spin 1/2), 0.98 eV for Sn on Cu (2+, spin 1/2), 1.14 eV for Te on Mg (2+), 1.25 eV for interstitial Mg (2+), 0.69 eV for interstitial Cu (+), 2.16 eV for Te on Cu (3+), 2.09 eV for interstitial Sn (2+), 1.12 eV for Te on Mg (+, spin 1/2), 1.21 eV for Sn on Cu (+), 1.49 eV for Te on Cu (+), 3.12 eV for Mg on Te (2+), 1.74 eV for interstitial Mg (+, spin 1/2), 2.45 eV for Cu on Te (+), 2.56 eV for interstitial Sn (+, spin 1/2) and 3.49 eV for Mg on Te (+, spin 1/2). Where a defect costs more at a greater charge, by these energies it never takes that charge with the Fermi level in the gap. Mg on Cu (+) has 4 Te at 2.75 Å, where Cu had 4 Te at 2.57 Å.", "n-type limit: 0.48 eV, counted from the conduction-band bottom into the gap. With the Fermi level there, Cu on Mg (−) costs nothing. This is in the same growth.", "In that growth, with the Fermi level at the conduction-band bottom, the formation energies, in the order in which the acceptors would pin it, are −0.48 eV for Cu on Mg (−), −0.26 eV for the Cu vacancy (−), −0.14 eV for the Mg vacancy (2−), 0.10 eV for Mg on Sn (2−), 0.46 eV for Cu on Sn (2−, spin 1/2), 0.86 eV for Cu on Sn (3−), 1.79 eV for the Sn vacancy (3−, spin 1/2), 2.45 eV for the Sn vacancy (4−), 0.70 eV for Mg on Sn (−, spin 1/2), 1.94 eV for the Sn vacancy (2−, spin 1), 1.94 eV for interstitial Te (2−), 3.08 eV for Cu on Te (3−), 2.22 eV for the Te vacancy (2−), 2.59 eV for Sn on Te (2−), 5.21 eV for Mg on Te (4−), 2.71 eV for Cu on Te (2−, spin 1/2), 4.55 eV for Mg on Te (3−, spin 1/2), 1.99 eV for interstitial Te (−, spin 1/2), 4.06 eV for Mg on Te (2−), 2.12 eV for Sn on Te (−, spin 1/2), 2.51 eV for the Sn vacancy (−, spin 3/2), 2.70 eV for Cu on Te (−) and 3.84 eV for Mg on Te (−, spin 1/2). Where a defect costs more at a greater charge, by these energies it never takes that charge with the Fermi level in the gap. For a lower form of Mg on Te (4−) there is only a rough estimate from PBEsol, by which it would pin the Fermi level later. Cu on Mg (−) has 4 Te at 2.60 Å, where Mg had 4 Te at 2.79 Å.", "The Te vacancy (2+), the Te vacancy (+), interstitial Sn (4+), interstitial Sn (3+), Te on Cu (2+), Te on Mg (4+), Te on Mg (3+), Te on Sn (2+), Te on Sn (+), Cu on Te (3+), Cu on Te (2+), Mg on Te (4+) and Mg on Te (3+) are left out, since each doesn't hold that charge here, and takes electrons from the valence band or from distant atoms. Whether a defect holds a charge was tested only in PBEsol or r²SCAN, so a state that is left out might be held with the Fermi level between r²SCAN's band edge and HSE06's. The p-type limit lies beyond r²SCAN's own band edge, so such a state could pin the Fermi level sooner. A hole or an electron in a wide orbital that is made of a band's own states is taken to move with that band's edge from r²SCAN to HSE06. The formation energies above include that change, which is 0.43 eV for the Sn vacancy (2−, spin 1), 0.86 eV for the Sn vacancy (−, spin 3/2), 0.43 eV for Mg on Sn (−, spin 1/2) and 0.20 eV for Sn on Te (2−)."]}, "run_times": {"this_property": ["Our DFT code, r²SCAN single point, 2 runs (8 atoms): 11 s (144 k-points) and 16 s (36 k-points) on 4 vCPUs (AMD EPYC).", "Our DFT code, r²SCAN single point with band energies, 3 runs (8 atoms): from 10 s (75 k-points, bands at 4 k-points) to 23 s (5×5×5 k-mesh, bands at 61 k-points) on 4 vCPUs (AMD EPYC), summing to 47 s.", "Our DFT code, HSE06 single point with band energies (8 atoms, 75 k-points, bands at 2 k-points): 76 s on 16 vCPUs (AMD EPYC).", "Our DFT code, HSE06 single point (8 atoms, 75 k-points): 31 s on 16 vCPUs (AMD EPYC).", "Our DFT code, r²SCAN DFPT permittivity and Born charges with their ground state (8 atoms, 32 k-points): 6.8 min on 4 vCPUs (AMD EPYC).", "Our DFT code, r²SCAN DFPT Γ-point phonons with their ground state (8 atoms, 32 k-points): 30 min on 4 vCPUs (AMD EPYC).", "pydefect, finite-size charge corrections, 115 runs: 2 to 4 s each on 4 vCPUs, summing to 5.0 min.", "Its runs, timed or not, include those on the perfect crystal, and any on an element, but not those behind its hull of competing phases."]}}